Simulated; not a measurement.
{"formula": "CdGa2Te4", "space_group": "I-4", "property": "Pockels effect", "method": {"name": "r²SCAN perturbation theory for χ⁽²⁾, the Raman tensors and the Born charges, and r²SCAN+rVV10 finite displacements for the vibrations at Γ, in a clamped cell at 0 K and at low optical frequency", "program": "The DFT code, with our own scripts for combining those by Veithen, Gonze and Ghosez's formula", "known_error": "In our tests on ten bulk crystals with gaps over 1.5 eV in r²SCAN, a main entry was typically 16% from the measured one and 0.6 to 1.3 times it, but three or four times off against films of AlN and GaN, and other entries were rougher."}, "notes": ["r is in Voigt's notation, with x, y and z along a, b and c. Symmetry gives the entries that aren't listed, and all change sign in the inverted crystal.", "Each largest value is over all polarisations of the light and directions of the field. The field's sense, which isn't given, is the one that makes r positive, and its parts' signs follow that.", "A field E changes the refractive index n by −n³rE/2.", "The values leave out spin–orbit coupling.", "The remaining notes are on the crystal's structure and ground state.", "The gap in r²SCAN+rVV10 is typically 20 to 30% too narrow, by our tests.", "With spin–orbit coupling a gap in r²SCAN+rVV10 is usually too narrow, so it needn't be nearer the real one than the gap without."], "values": {"largest_r_pm_per_V": 6.43, "largest_n3r_pm_per_V": 165, "largest_n3r_over_the_permittivity_along_the_field_pm_per_V": 14.5, "of_the_largest_r": {"light_polarised": "at θ = 52° from z and φ = −38° from x", "field": "at θ = 61° from z and φ = −39° from x", "electrons_part_pm_per_V": 5.79, "ions_part_pm_per_V": 0.64, "clamped_permittivity_along_the_field": 11.4, "vibrations_that_give_most": [{"frequency_cm-1": 52, "part_pm_per_V": 0.69, "kinetic_energy": "60% on Te and 30% on Cd"}, {"frequency_cm-1": 194, "part_pm_per_V": -0.3, "kinetic_energy": "64% on Ga and 36% on Te"}]}, "r_pm_per_V": {"r41": -5.63, "r63": -4.87, "r51": 1.33, "r13": 1.3}, "electrons_parts_pm_per_V": {"r41": -4.87, "r63": -4.96, "r51": 1.17, "r13": 1.2}, "ions_parts_pm_per_V": {"r41": -0.76, "r63": 0.09, "r51": 0.16, "r13": 0.11}, "refractive_indices_for_light_polarised": {"across c": 2.94, "along c": 2.966}}, "measured": ["Measured: refractive index 3 (spectroscopic ellipsometry)."], "structure": {"cell": {"a": 6.166, "c": 11.767}, "sites": [["Cd", "2a", 0, 0, 0], ["Ga", "2b", 0, 0, 0.5], ["Ga", "2c", 0, 0.5, 0.25], ["Te", "8g", 0.2238, 0.2481, 0.6386]], "relaxed_in": "r²SCAN+rVV10", "starting_structure": "a measured one from the Crystallography Open Database"}, "ground_state": {"method": "r²SCAN+rVV10", "program": "dft", "energy_above_hull_meV_per_atom": 0, "magnetic_order": "none"}, "notes_on_the_results": {"notes": ["The electrons' response keeps r²SCAN's own gap, which is about 1.6 eV on its k-mesh, though a mesh can miss the band edges. The cell is clamped, as above its acoustic resonances, so the part that a piezoelectric strain adds is left out.", "The product n³r is largest for about the same light and field as r.", "The ratio of n³r to the clamped permittivity along the field is largest for about the same light and field as r."]}, "run_times": {"this_property": ["r²SCAN DFPT Raman tensors and χ⁽²⁾ with their ground state (7 atoms, 4×4×4 k-mesh, 9×9×9 k-mesh for the density and further k-points of its own for the field's response): 12 min on 16 vCPUs (AMD EPYC).", "r²SCAN+rVV10 finite-difference Γ-point phonons with their ground state (7 atoms, 75 k-points): 3.2 min on 4 vCPUs (Intel Xeon Platinum 8488C).", "r²SCAN DFPT permittivity and Born charges with their ground state (7 atoms, 75 k-points, 7×7×7 k-mesh for the density and further k-points of its own for the field's response): 98 s on 4 vCPUs (AMD EPYC 9R45).", "Together these used 3.5 vCPU-hours."]}}